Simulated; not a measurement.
{"formula": "Mn2Ga2Ge", "space_group": "C2/m", "property": "surface energy and work function", "of": {"face": "(0 0 1)", "termination": "Ga, with Mn at 1.28 Å beneath it as cut"}, "method": {"name": "r²SCAN on a slab", "program": "dft", "known_error": "In our r²SCAN tests on four faces of Fe and Ni, work functions were 0.25 to 1.0 eV too low, and Fe's mean surface energy matched measurement; other magnets' are untested."}, "notes": ["The slab was started in the crystal's magnetic order, and no other was tried at the face.", "The surface stress is rough: in our test on one face of a metal, it went from 0.8 to 1.9 N/m with the mesh and the thickness.", "The moments are sizes, for each element's outermost atoms, however deep those lie. Each is within a sphere whose radius is about 0.4 of its atom's shortest bond, so a change in that bond at the face changes the value by that alone.", "The cut breaks 19.5 Ga–Ga (2.70 to 2.84 Å) and 13.0 Mn–Ga (2.54 Å) bonds per nm², for the two new faces together.", "The slab is bare and stoichiometric. A learned potential (PET-OMat) chose its cut and starting positions, from which r²SCAN relaxed it. A reconstruction may have been missed, and no other thickness was tried.", "The remaining notes are on the crystal's structure and ground state.", "r²SCAN can give a metal moments that are too large, or that the real one lacks, and can choose the wrong order.", "r²SCAN's large moments on Mn made several metals' volumes over 5% too large in our tests."], "caution": "Some of these results are doubtful; see the notes after them.", "structure": {"cell": {"a": 7.674, "b": 4.015, "c": 5.104, "beta": 93.61}, "sites": [["Mn", "4i", 0.3342, 0, 0.1249], ["Ga", "4i", 0.3397, 0, 0.624], ["Ge", "2a", 0, 0, 0]], "relaxed_in": "r²SCAN", "starting_structure": "a calculated one from the Alexandria database", "slab": {"atoms": 60, "thickness_A": 15.3, "surface_cell": {"a": 7.67, "b": 8.03, "gamma": 90.0}}}, "values": {"surface_energy_J_per_m2": 1.2, "work_function_eV": 4.43, "tensile_surface_stress_averaged_over_directions_N_per_m": 0.9, "outer_atoms_move_out_from_slab_middle_A": {"Ga": {"least": 0.15, "greatest": 0.42}}, "moment_within_spheres_of_topmost_atoms_μB": {"Mn": {"least": 3.28, "greatest": 3.61}}, "their_moment_within_spheres_in_the_crystal_μB": {"Mn": 3.06}}, "ground_state": {"method": "r²SCAN", "program": "dft", "energy_above_hull_meV_per_atom": 97, "magnetic_order": "antiferromagnetic"}, "notes_on_the_results": {"notes": ["Relaxing forms new Ga–Ga bonds of 2.54 Å in place of severed ones, and doubles the face's cell.", "It moves Ga atoms by up to 2.6 Å, so the values are of a face that has rearranged, and may no longer end as it was cut.", "The remaining notes are on the crystal's structure and ground state.", "The crystal's relaxation began in space group P-3m1 with 5 atoms in the primitive cell, and didn't keep that symmetry.", "Against the structure on which the magnetic orders were first compared, the lowest one's relaxation strains the crystal by up to 7.8% and shifts atoms by up to 0.06 Å."]}, "run_times": {"this_property": ["The learned potential PET-OMat, first guess at the structure, which DFT may not use (10 atoms): 14 s on 4 vCPUs (AMD EPYC).", "The learned potential PET-OMat, screening and relaxations of candidate slabs, 3 runs (at most 96 atoms): from 50 s (1 face) to 4.0 min (13 faces) on 16 vCPUs (AMD EPYC), summing to 6.5 min.", "r²SCAN relaxation in a fixed cell, 4 runs (spin-polarised, cell with vacuum): from 70 s (30 atoms, 36 k-points, 6 steps) to 12 min (60 atoms, 25 k-points, 12 steps) on 16 vCPUs (AMD EPYC), summing to 16 min.", "r²SCAN single point, 7 runs (spin-polarised): from 43 s (10 atoms, 1,232 k-points) to 7.0 min (60 atoms, 56 k-points, cell with vacuum) on 16 vCPUs (AMD EPYC), summing to 16 min.", "Together these used 10 vCPU-hours.", "These runs were for 4 cuts of its faces together."]}}